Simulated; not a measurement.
{"formula": "NbNi3P2", "space_group": "Pm", "property": "Bader charges", "method": {"name": "r²SCAN, with Bader's analysis of the density", "program": "our DFT code", "known_error": "In our tests on over 100 crystals, our DFT code's and VASP's mean charges of an element differed by 0.01 e in the median, and by about 0.3 e at most, in perchlorates, where our DFT code's match a calculation with all the electrons."}, "notes": ["Sites are numbered by element in the order of the structure's list, and are given only where an element's atoms differ by 0.05 e or more.", "A Bader charge is not an oxidation state: in a salt it's usually smaller, and in an alloy it also counts how the atoms share the space.", "Our own script averages the atoms' charges, and gives any maximum of the density on a bond between two like atoms of a non-metal or metalloid to those atoms.", "Electrons between the atoms, as in an electride, count as an atom's unless the density has a maximum there."], "structure": {"cell": {"a": 5.87, "b": 3.544, "c": 10.431, "beta": 90.88}, "sites": [["Nb", "1a", 0, 0, 0], ["Nb", "1a", 0.0154, 0, 0.5879], ["Nb", "1a", 0.5064, 0, 0.095], ["Ni", "1a", 0.4091, 0, 0.7641], ["Ni", "1a", 0.524, 0, 0.4866], ["Ni", "1a", 0.9144, 0, 0.3128], ["Ni", "1b", 0.06, 0.5, 0.7959], ["Ni", "1b", 0.1732, 0.5, 0.1822], ["Ni", "1b", 0.199, 0.5, 0.4258], ["Ni", "1b", 0.5655, 0.5, 0.2984], ["Ni", "1b", 0.6773, 0.5, 0.6585], ["Ni", "1b", 0.6582, 0.5, 0.9056], ["P", "1a", 0.3042, 0, 0.3037], ["P", "1a", 0.7934, 0, 0.7889], ["P", "1b", 0.3015, 0.5, 0.9594], ["P", "1b", 0.315, 0.5, 0.6316], ["P", "1b", 0.8067, 0.5, 0.4558], ["P", "1b", 0.8074, 0.5, 0.1377]], "relaxed_in": "r²SCAN", "starting_structure": "a calculated one from the Materials Project"}, "values": {"mean_charges_e": {"Nb": 1.33, "Ni": 0.1, "P": -0.81}, "charges_of_unlike_sites_e": {"Ni1": 0.25, "Ni2": 0.29, "Ni3": 0.27, "Ni4": -0.02, "Ni5": -0.04, "Ni6": 0.04, "Ni7": 0.04, "Ni8": 0.04, "Ni9": -0.02, "P1": -0.63, "P2": -0.77, "P3": -1.0, "P4": -0.71, "P5": -0.72, "P6": -1.02}, "mean_basin_volumes_Å3": {"Nb": 12.5, "Ni": 10.5, "P": 14.2}}, "ground_state": {"method": "r²SCAN", "program": "our DFT code", "energy_above_hull_meV_per_atom": 39, "magnetic_order": "none"}, "run_times": {"this_property": ["Our DFT code, r²SCAN single point with Bader charges (18 atoms, 400 k-points): 65 s on 16 vCPUs (AMD EPYC)."]}}